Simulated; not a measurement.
{"formula": "CaY3Bi4", "space_group": "P2/c", "property": "orbital make-up of the electronic states", "method": {"name": "r²SCAN+rVV10, with Löwdin's projections of the states", "program": "our DFT code", "known_error": "In our tests on 61 crystals, our DFT code and VASP agreed within 0.05 eV on a centre and 1 point on a share nine times in ten, but another choice of orbitals often changes a share by 10 to 60% of itself, and typically moves a centre by 0.1 eV, or by 0.3 for an early metal's d and 0.7 for a metal's p."}, "notes": ["Our DFT code projects the states on free atoms' orbitals, made orthogonal by Löwdin's method, and our own script averages over energy, so counts and shares are approximate.", "A shell's centre is the mean energy of the middle 80% of its filled states, over all its element's atoms, and its marks are the means around their 10% and 90% points. Its count includes its share of the bonds, so a formally empty shell has one too.", "Energies are from the Fermi level, and states are counted down to −17 eV. A shell may have gaps between its marks, so its centre is a mean and needn't be a level. Weight in a distant band can pull a mark far out, and the centre too.", "Densities of states are of both spins, and are converged to about 5%, except beside narrow peaks and in dips. Those at the Fermi level are averaged over about 0.1 eV, so beside a steep edge they take in its tail.", "The rest of the states lies in shells that aren't named, such as most elements' outer s, or in no orbital, as between the atoms. Most metals' empty p shells aren't projected on, so their neighbours' counts and shares take in part of that weight.", "The empty d shell of Ca is projected on for the shares, and not for the counts.", "The d shells of Ca and Y are wide enough to take in part of the neighbours' states, so their weight in the filled states and at the Fermi level can be too high.", "These states are calculated without spin–orbit coupling, which would split Bi 6p."], "values": {"filled_shells": {"Y 4d": {"electrons_per_atom": 1.9, "centre_eV": null, "lower_mark_eV": null, "upper_mark_eV": -0.6}, "Bi 6s": {"electrons_per_atom": 1.7, "centre_eV": -10.14, "lower_mark_eV": -10.5, "upper_mark_eV": -9.5}, "Bi 6p": {"electrons_per_atom": 4.0, "centre_eV": -1.55, "lower_mark_eV": -2.9, "upper_mark_eV": -0.5}}, "states_at_the_fermi_level_per_eV_per_atom": 0.31, "mean_states_per_eV_per_atom_in_ranges_from_the_fermi_level": {"−1.5 to 0 eV": 1.06, "−0.3 to 0 eV": 0.47, "0 to 0.3 eV": 0.24, "0 to 1.5 eV": 0.14}, "shares_at_the_fermi_level_percent": {"Bi 6p": 68, "Y 4d": 22, "Ca 3d": 8, "the rest": 2}, "states_at_the_fermi_level_per_eV_per_atom_of_its_element": {"Ca 3d": 0.2, "Y 4d": 0.18, "Bi 6s": 0.003, "Bi 6p": 0.42}}, "structure": {"cell": {"a": 7.776, "b": 8.96, "c": 7.73, "beta": 109.52}, "sites": [["Ca", "2e", 0, 0.1232, 0.25], ["Y", "2e", 0, 0.6263, 0.25], ["Y", "2f", 0.5, 0.3746, 0.25], ["Y", "2f", 0.5, 0.8761, 0.25], ["Bi", "4g", 0.2515, 0.3776, 0.5024], ["Bi", "4g", 0.2559, 0.1283, 0.9997]], "relaxed_in": "r²SCAN+rVV10", "starting_structure": "a calculated one from the Alexandria database"}, "ground_state": {"method": "r²SCAN+rVV10", "program": "our DFT code", "energy_above_hull_meV_per_atom": 31, "magnetic_order": "none"}, "notes_on_the_results": {"notes": ["Part of Y 4d lies far down, among the s bands, which pull its lower mark down to −7.5 eV, and can pull its centre too, which comes out at −1.76 eV, so neither is given as a value.", "Within 1.5 eV of the Fermi level the density of states, per eV and atom and averaged over about 0.1 eV, is highest (1.69) at −0.95 eV. It stays above half of that from −1.63 to −0.63 eV, which reaches beyond those 1.5 eV. Within 1.5 eV of the Fermi level it is lowest (0.067) at +0.75 eV."]}, "run_times": {"this_property": ["Our DFT code, r²SCAN+rVV10 single point with density of states, 2 runs (16 atoms, 100 k-points, 648-point k-mesh for the density of states): 63 s to 1.9 min each on 16 vCPUs.", "Of these, the runs added for the analysis of the shells (methods run: r²SCAN+rVV10) used 31 vCPU-minutes.", "Of these, the runs added for the analysis of the Fermi level (methods run: r²SCAN+rVV10) used 17 vCPU-minutes.", "A calculation may also rest on runs that weren't added for it."]}}